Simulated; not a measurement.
{"formula": "ScZrCu4Ga2", "space_group": "P-6m2", "property": "Bader charges", "method": {"name": "r²SCAN, with Bader's analysis of the density", "program": "our DFT code", "known_error": "In our tests on over 100 crystals, our DFT code's and VASP's mean charges of an element differed by 0.01 e in the median, and by about 0.3 e at most, in perchlorates, where our DFT code's match a calculation with all the electrons."}, "notes": ["A Bader charge is not an oxidation state: in a salt it's usually smaller, and in an alloy it also counts how the atoms share the space.", "Our own script averages the atoms' charges, and gives any maximum of the density on a bond between two like atoms of a non-metal or metalloid to those atoms.", "Electrons between the atoms, as in an electride, count as an atom's unless the density has a maximum there."], "values": {"mean_charges_e": {"Sc": 1.59, "Zr": 1.58, "Cu": -0.7, "Ga": -0.19}, "mean_basin_volumes_Å3": {"Sc": 11.2, "Zr": 14.0, "Cu": 15.5, "Ga": 16.8}}, "structure": {"cell": {"a": 4.178, "c": 8.005}, "sites": [["Sc", "1a", 0, 0, 0], ["Zr", "1d", "1/3", "2/3", 0.5], ["Cu", "2g", 0, 0, 0.3365], ["Cu", "2h", "1/3", "2/3", 0.1606], ["Ga", "2i", "2/3", "1/3", 0.2631]], "relaxed_in": "r²SCAN", "starting_structure": "a calculated one from the Open Quantum Materials Database"}, "ground_state": {"method": "r²SCAN", "program": "our DFT code", "energy_above_hull_meV_per_atom": 22, "magnetic_order": "none"}, "run_times": {"this_property": ["Our DFT code, r²SCAN single point with Bader charges (8 atoms, 864 k-points): 45 s on 4 vCPUs (AMD EPYC)."]}}